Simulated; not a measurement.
{"formula": "Sr2MgUO6", "space_group": "P2_1/c", "property": "quasiparticle band gap", "method": {"name": "G₀W₀ from r²SCAN with the DFT code's correction for the incomplete basis, without phonons or spin–orbit coupling, but for the values that name the coupling", "program": "The DFT code, with the basis correction from", "known_error": "In our tests on 2 compounds of Ce, G₀W₀ from r²SCAN with the basis correction and the self-energy's diagonal alone was 0.5 eV (382%) wider than the one measured band gap, of 0.13 eV. It lay 0.07 eV below one measured optical gap (2%), which an exciton can lower. Spin–orbit coupling was included in those tests. No compound of uranium was in those tests."}, "notes": ["For the gap with spin–orbit coupling, each band edge is moved as the coupling moves it in r²SCAN.", "Excitons absorb light below this gap: by some tens of meV in a covalent semiconductor, by up to several tenths of an eV in an oxide, and by 1 to 4 eV where molecular ions or separate groups, such as NO₂⁻ or VO₄³⁻, hold them.", "Coordinates of k are in the reciprocal axes of the conventional cell."], "structure": {"cell": {"a": 5.789, "b": 5.823, "c": 10.009, "beta": 125.16}, "sites": [["Sr", "4e", 0.2412, 0.0332, 0.7487], ["Mg", "2a", 0, 0, 0], ["U", "2d", 0.5, 0, 0.5], ["O", "4e", 0.1779, 0.2122, 0.462], ["O", "4e", 0.2468, 0.7167, 0.4592], ["O", "4e", 0.3268, 0.0186, 0.2518]], "relaxed_in": "r²SCAN", "starting_structure": "a calculated one from the Materials Project"}, "values": {"band_gap_eV": 4.3, "gap_type": "direct, or nearly so", "valence_top_at": "zone-boundary point k = (0.5, 0, 0)", "conduction_bottom_at": "zone-boundary point k = (0.5, 0, 0)", "least_direct_gap_eV": 4.3, "numerical_error_eV": 0.25, "quasiparticle_weight_at_valence_top": 0.76, "quasiparticle_weight_at_conduction_bottom": 0.72, "gap_between_the_same_states_in_r²SCAN_eV": 2.38, "gap_between_the_same_states_with_bare_exchange_eV": 17.2, "band_gap_with_spin_orbit_eV": 4.01, "least_direct_gap_with_spin_orbit_eV": 4.01}, "ground_state": {"method": "r²SCAN", "program": "dft", "energy_above_hull_meV_per_atom": 9, "band_gap_eV": 2.38, "band_gap_with_spin_orbit_eV": 2.09, "magnetic_order": "none"}, "notes_on_the_results": {"notes": ["Other k-points, in another valley or along a flat band, lie so near an edge in energy that whether the gap is direct is too close to tell. Taken at face value, the valence band is 0.01 eV lower at a point near k = (0.3, 0.1, 0.07) than at the zone-boundary point k = (0.5, 0, 0), and the conduction band is 0.01 eV higher at Γ than at the zone-boundary point k = (0.5, 0, 0).", "On 24 k-points, with the screening and the empty bands cut off at 100 eV, G₀W₀'s gap is an unconverged 4.64 eV between the final edge states. Extrapolating the mesh, from 8 and 24 points, changes that by 0.00 eV. The DFT code's own correction for the incomplete basis, taken from two further runs on that finer mesh, one without it and one with it and with the program's own choice of bands and screening cutoff, changes it by −0.34 eV. An edge lies between the mesh's points, where the correction is interpolated. The numerical error is about ±0.25 eV, mostly from the basis. The basis's share of that error isn't measured for this crystal, but is taken as 40% of the correction, and at least 0.25 eV.", "The compact f levels of uranium converge very slowly with the basis in GW, so where they form a band edge, the gap rests on the DFT code's correction for that basis, and may be off by a few tenths of an eV. Its accuracy isn't established for uranium, where the error may be larger.", "An empty f level of uranium may form the conduction bottom.", "As is usual, this G₀W₀ takes only the self-energy's diagonal, and linearises the quasiparticle equation. The weights Z are from the runs without the basis correction.", "The DFT code gives the quasiparticle levels and their correction for the basis, and our own scripts extrapolate them in k-points and interpolate them onto a denser mesh of k-points."]}, "run_times": {"this_property": ["G₀W₀@r²SCAN quasiparticle energies with their ground state (20 atoms, 8 k-points, 706 bands, 100 eV screening cutoff): 30 s on 4 vCPUs (AMD EPYC).", "G₀W₀@r²SCAN quasiparticle energies with their ground state (20 atoms, 24 k-points, 706 bands, 100 eV screening cutoff): 41 s on 16 vCPUs (AMD EPYC).", "r²SCAN single point with band energies (20 atoms, 36 k-points, bands at 8 k-points): 8 s on 4 vCPUs (AMD EPYC).", "G₀W₀@r²SCAN quasiparticle energies without the basis correction, with their ground state (20 atoms, 24 k-points, 706 bands, 100 eV screening cutoff): 27 s on 16 vCPUs (Intel Xeon).", "G₀W₀@r²SCAN quasiparticle energies with the basis correction, with their ground state (20 atoms, 24 k-points, 480 bands, 101 eV screening cutoff): 42 s on 16 vCPUs (Intel Xeon).", "r²SCAN+SOC single point with band energies (20 atoms, 36 k-points, with a search for the band edges over many further k-points): 21 s on 16 vCPUs (Intel Xeon).", "Together these used 37 vCPU-minutes."]}}